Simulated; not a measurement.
{"formula": "LaAg3In2", "space_group": "C2/m", "property": "electric field gradients and quadrupole couplings", "method": {"name": "r²SCAN", "program": "dft", "known_error": "In our tests on 74 crystals, 83 quadrupole couplings of various elements lay typically 10% from the measured ones, and within 25% four times in five, though small ones can be far off."}, "notes": ["The gradients are for atoms at rest. Vzz is the tensor's principal value of largest size. A coupling is the size of eQVzz/h, for the isotope's tabulated quadrupole moment Q (Stone, IAEA, INDC(NDS)-0833, 2021). A site's number counts its element's sites in the structure's order.", "Spin–orbit coupling is left out, which can move the gradients at and beside In. In our tests it moved some heavy elements' by next to nothing, and Bi's in Bi₂Se₃ by over half."], "caution": "Some of these results are doubtful; see the notes after them.", "structure": {"cell": {"a": 17.432, "b": 4.772, "c": 6.67, "beta": 102.16}, "sites": [["La", "4i", 0.1204, 0, 0.1491], ["Ag", "4i", 0.0688, 0, 0.6511], ["Ag", "4i", 0.3036, 0, 0.0803], ["Ag", "4i", 0.3682, 0, 0.4975], ["In", "4i", 0.2307, 0, 0.6604], ["In", "4i", 0.4853, 0, 0.2159]], "relaxed_in": "r²SCAN", "starting_structure": "a calculated one from the Alexandria database"}, "values": {"sites": {"La": {"Vzz_1e21_V_per_m2": -3.38, "asymmetry": 0.74, "isotope": "139La", "quadrupole_coupling_size_MHz": 16.8, "highest_NQR_line_MHz": 3.4}, "Ag1": {"Vzz_1e21_V_per_m2": 8.46, "asymmetry": 0.41}, "Ag2": {"Vzz_1e21_V_per_m2": -7.22, "asymmetry": 0.59}, "Ag3": {"Vzz_1e21_V_per_m2": 1.53, "asymmetry": 0.14}, "In1": {"Vzz_1e21_V_per_m2": -11.0, "asymmetry": 0.08, "Vzz_axis": "at 33° to its shortest bond (to Ag)", "isotope": "115In", "quadrupole_coupling_size_MHz": 206, "highest_NQR_line_MHz": 34.3}, "In2": {"Vzz_1e21_V_per_m2": 10.5, "asymmetry": 0.45, "Vzz_axis": "towards a neighbouring In", "isotope": "115In", "quadrupole_coupling_size_MHz": 195, "highest_NQR_line_MHz": 32.0}}}, "ground_state": {"method": "r²SCAN", "program": "dft", "energy_above_hull_meV_per_atom": 12, "magnetic_order": "none"}, "notes_on_the_results": {"notes": ["By Löwdin's projections, In1's p orbital along the axis of Vzz holds 0.97 electrons, and the two across it 0.80 each on average; In2's p orbital along the axis of Vzz holds 0.70 electrons, and the two across it 0.92 each on average. These counts move charge from anions to cations, so they compare only between sites with like neighbours, and to about 0.03 electron. In our tests such counts followed large changes of a gradient, but not always those of about 10%.", "At La, Ag1, Ag2 and Ag3, a coarser mesh of k-points may change the gradient by up to a quarter, or by 0.04 × 10²¹ V/m² where it is small.", "The remaining notes are on the crystal's structure and ground state.", "Another structure of this formula, one built by analogy with a form of LaAg₃Al₂, in space group Cmmm, lies 8 meV per atom below the crystal."]}, "run_times": {"this_property": ["r²SCAN single point with electric field gradients, 2 runs (12 atoms): 24 s (360 k-points) and 68 s (756 k-points) on 16 vCPUs (Intel Xeon).", "r²SCAN single point (12 atoms, 360 k-points): 44 s on 16 vCPUs (Intel Xeon).", "Together these used 36 vCPU-minutes."]}}